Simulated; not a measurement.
{"formula": "C8H12Cl6N6O2Sn", "space_group": "P-1", "property": "Bader charges", "method": {"name": "r²SCAN+rVV10, with Bader's analysis of the density", "program": "our DFT code", "known_error": "In our tests on over 100 crystals, our DFT code's and VASP's mean charges of an element differed by 0.01 e in the median, and by about 0.3 e at most, in perchlorates, where our DFT code's match a calculation with all the electrons."}, "notes": ["Sites are numbered by element in the order of the structure's list, and are given only where an element's atoms differ by 0.05 e or more.", "A Bader charge is not an oxidation state: in a salt it's usually smaller, and in an alloy it also counts how the atoms share the space.", "Our own script averages the atoms' charges, and gives any maximum of the density on a bond between two like atoms of a non-metal or metalloid to those atoms.", "The values leave out spin–orbit coupling.", "The remaining notes are on the crystal's structure and ground state.", "In a crystal of molecules, the gap in r²SCAN+rVV10 was typically 35 to 45% narrower than by G₀W₀ in our tests."], "values": {"mean_charges_e": {"Sn": 2.15, "C": 0.93, "O": -1.25, "N": -1.32, "H": 0.39, "Cl": -0.63}, "charges_of_unlike_sites_e": {"C1": 2.02, "C2": 0.46, "C3": 1.17, "C4": 0.07, "H1": 0.5, "H2": 0.51, "H3": 0.16, "H4": 0.49, "H5": 0.16, "H6": 0.51}, "mean_basin_volumes_Å3": {"Sn": 12.3, "C": 7.7, "O": 16.6, "N": 14.2, "H": 3.6, "Cl": 31.1}}, "structure": {"cell": {"a": 6.862, "b": 6.942, "c": 9.144, "alpha": 100.68, "beta": 98.1, "gamma": 90.96}, "sites": [["Sn", "1a", 0, 0, 0], ["C", "2i", 0.0357, 0.664, 0.4095], ["C", "2i", 0.3309, 0.8149, 0.5616], ["C", "2i", 0.3538, 0.6043, 0.3281], ["C", "2i", 0.4459, 0.7275, 0.4619], ["O", "2i", 0.1419, 0.3715, 0.6088], ["N", "2i", 0.1326, 0.7873, 0.5343], ["N", "2i", 0.1544, 0.5805, 0.3074], ["N", "2i", 0.4548, 0.5117, 0.2265], ["H", "2i", 0.0465, 0.8461, 0.6127], ["H", "2i", 0.0795, 0.4923, 0.2129], ["H", "2i", 0.39, 0.9092, 0.6674], ["H", "2i", 0.3897, 0.419, 0.1323], ["H", "2i", 0.3958, 0.2533, 0.5173], ["H", "2i", 0.3961, 0.4694, 0.7553], ["Cl", "2i", 0.1635, 0.6906, 0.943], ["Cl", "2i", 0.1917, 0.0652, 0.2538], ["Cl", "2i", 0.2615, 0.1674, 0.9105]], "relaxed_in": "r²SCAN+rVV10", "starting_structure": "a measured one from the Crystallography Open Database"}, "ground_state": {"method": "r²SCAN+rVV10", "program": "our DFT code", "energy_above_hull_meV_per_atom": 92, "magnetic_order": "none"}, "run_times": {"this_property": ["Our DFT code, r²SCAN+rVV10 single point with Bader charges (35 atoms, 100 k-points): 24 s on 16 vCPUs (Intel Xeon)."]}}